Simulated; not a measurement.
{"formula": "ZrO2", "space_group": "Pbca", "property": "point defect", "of": {"defect": "C on O's site", "site": ["O", "8c", 0.0021, 0.0222, 0.7388]}, "method": {"name": "HSE06 supercell at one k-point, with the atoms held where r²SCAN left them after a search in PBEsol, and corrected for its size", "program": "VASP 6.6.1, with our DFT code for the band gap and the permittivities, and pydefect 0.10.1 for the correction"}, "notes": ["The remaining notes are on the crystal's structure and ground state.", "The gap in r²SCAN is typically 20 to 30% too narrow, by our tests."], "caution": "Some of these results are doubtful; see the notes after them.", "values": {"host_band_gap_eV": 5.38, "stable_charges": null, "transition_levels": [{"charges": "+4/+3", "above_valence_band_eV": 2.76, "below_conduction_band_eV": 2.62}, {"charges": "+3/-2", "above_valence_band_eV": null, "below_conduction_band_eV": null}]}, "structure": {"cell": {"a": 5.099, "b": 10.092, "c": 5.27}, "sites": [["Zr", "8c", 0.247, 0.1156, 0.0342], ["O", "8c", 0.0021, 0.0222, 0.7388], ["O", "8c", 0.1277, 0.7104, 0.3742]], "relaxed_in": "r²SCAN", "starting_structure": "a calculated one from the Materials Project"}, "ground_state": {"method": "r²SCAN", "program": "our DFT code", "energy_above_hull_meV_per_atom": 13, "magnetic_order": "none"}, "notes_on_the_results": {"notes": ["Charges from +4 to −2 were calculated, in a supercell of 96 atoms whose images lie 10.5 Å apart. There, at one mean-value k-point, away from Γ, VASP relaxed 22 defect structures with PBEsol, and then, with r²SCAN, the best at each charge that the defect held. A relaxation stops, often at its first step in the second functional, once it is predicted to gain under 4 meV more in the first or 8 meV in the second, and that gain is counted. One that runs out of steps may have up to 50 meV left. The size correction (after Kumagai and Oba) uses a static permittivity of 22 to 28 by axis. Of two sites it is on the one that is lowest at a charge of −2, by 0.50 eV in PBEsol. Its other charges were started only there, and on another site its levels may differ.", "VASP then ran HSE06 on seven of the defect's structures and on the perfect cell, with the atoms held. Those are the states that were stable in r²SCAN or might become so, and the hybrid hasn't tested any other charge. The valence-band top is the perfect cell's highest level, moved by r²SCAN's step from its k-point to the true top, and the gap of 5.4 eV is HSE06's by our DFT code.", "The study in r²SCAN has these doubts. The closed shell at a charge of +2 came out unstable beside a stable open one, from whose structure it wasn't started. So a lower form or spin of it may have been missed, and its energy and levels aren't settled. The closed shell at a charge of 0 came out unstable beside a stable open one, from whose structure it wasn't started. So a lower form or spin of it may have been missed, and its energy and levels aren't settled. That charge may be the lowest in mid-gap, so the energy there isn't settled. The hybrid ran only on its structures, so a level beside a charge of +2 and 0 isn't settled here either.", "As the Fermi level rises through the gap, the defect's charge seems to go from +4 to +3, then −2. (+4/+3) lies 2.76 eV above the valence-band top and 2.62 eV below the conduction-band bottom. (+3/−2) isn't settled, and came out 3.12 eV above the valence-band top and 2.26 eV below the conduction-band bottom. It takes more than one electron at once (negative U), and there the charge +2 lies 0.13 eV higher, +1 lies 0.16 eV higher, 0 lies 0.11 eV higher and −1 lies 0.09 eV higher.", "Counting from the valence-band top, the study from r²SCAN's energies, in the same gap, has (+4/+3) at 2.66 eV; (+3/−1) at 3.02 eV; (−1/−2) at 3.06 eV. Not all of that study's levels are settled.", "At a charge of −2, it has 4 Zr at 2.10 to 2.14 Å and 4 O at 2.64 Å, where O had 4 Zr at 2.16 to 2.23 Å and 4 O at 2.55 Å. At a charge of +3, with one unpaired electron and 46% of the atoms' spin on one C, it has 3 O at 1.37 to 2.62 Å and 1 Zr at 2.27 Å, where O had 4 Zr at 2.16 to 2.23 Å and 4 O at 2.55 Å (of which 3 Zr are now 2.36 to 3.94 Å away and 3 O are now 3.25 to 3.74 Å away), and lies 1.6 Å off the site. At a charge of +4, it has 3 O at 1.30 to 2.55 Å and 1 Zr at 2.30 Å, where O had 4 Zr at 2.16 to 2.23 Å and 4 O at 2.55 Å (of which 3 Zr are now 2.64 to 4.13 Å away and 3 O are now 3.34 to 3.86 Å away), and lies 1.7 Å off the site.", "At a charge of +4, HSE06 leaves a force of 0.7 eV/Å, net of any in the perfect cell, on an atom, so that state might gain up to some tenths of an eV by relaxing.", "No charge more positive than +4 was calculated, though it may reach one, so a level may be missing. Only the nearest neighbours are listed, so longer bonds may be left out.", "HSE06 often makes so wide a gap too narrow, by a few tenths of an eV or, in the widest, by over 2 eV, so levels may lie further from one edge or both than is given, and one just inside the true gap may be missed.", "The remaining notes are on the crystal's structure and ground state.", "The crystal lies 13 meV per atom above another structure of this formula, a measured one (COD 2300296) in space group P2_1/c."], "on_the_method": {"known_error": "Only two deep acceptors' levels were checked, which were 0.06 and 0.13 eV deeper than measured."}}, "run_times": {"this_property": ["Our DFT code, r²SCAN single point (24 atoms, 48 k-points): 15 s on 4 vCPUs (AMD EPYC).", "Our DFT code, HSE06 single point with band energies (24 atoms, 18 k-points, bands at 3 k-points): 66 s on 16 vCPUs (AMD EPYC).", "Our DFT code, r²SCAN single point with band energies (24 atoms, 64 k-points, bands at 4 k-points): 18 s on 4 vCPUs (AMD EPYC).", "Our DFT code, r²SCAN DFPT Γ-point phonons, permittivity and Born charges with their ground state (24 atoms, 48 k-points, further k-points of its own for the field's response): 71 s on 16 vCPUs (AMD EPYC).", "pydefect, finite-size charge corrections, 31 runs: 2 s each on 4 vCPUs (AMD EPYC), summing to 62 s.", "Its runs, timed or not, include those on the perfect crystal, and the semilocal search for the defect's structures."]}}